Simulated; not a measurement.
{"formula": "CaYV2O6", "space_group": "Pc", "property": "a calculation that gave no result", "of": {"calculation": "magnetocrystalline anisotropy", "settings": {"functional": "r2SCAN", "self-consistent": false}}, "method": {"name": "magnetocrystalline anisotropy, for the crystal as relaxed in r²SCAN+U (U = 1 eV on V)", "program": "dft"}, "notes": ["The remaining notes are on the crystal's structure and ground state.", "In our tests on oxides, the gap in r²SCAN with a U missed measured ones by 0.5 eV on average, and was about as often too wide as too narrow.", "r²SCAN+U can choose the wrong magnetic order, or give one to a crystal that really has none."], "structure": {"cell": {"a": 5.266, "b": 5.505, "c": 9.222, "beta": 124.51}, "sites": [["Ca", "2a", 0, 0.1959, 0], ["Y", "2a", 0.4748, 0.3154, 0.4988], ["V", "2a", 0.2383, 0.2458, 0.7497], ["V", "2a", 0.7383, 0.2465, 0.2491], ["O", "2a", 0.0943, 0.0535, 0.3006], ["O", "2a", 0.3959, 0.4566, 0.202], ["O", "2a", 0.4809, 0.0632, 0.7007], ["O", "2a", 0.573, 0.2805, 0.999], ["O", "2a", 0.8857, 0.2219, 0.4989], ["O", "2a", 0.9972, 0.4462, 0.7916]], "relaxed_in": "r²SCAN+U (U = 1 eV on V)", "starting_structure": "a guess, made by putting other elements into another crystal's structure, and relaxing or resizing it with learned potentials"}, "ground_state": {"method": "r²SCAN+U", "program": "dft", "energy_above_hull_meV_per_atom": 6, "magnetic_order": "antiferromagnetic"}, "notes_on_the_results": {"notes": ["The anisotropy is not settled, since the spins' response to spin–orbit coupling comes out unstable. An unstable response may be the method's fault, or the calculated collinear order may be no minimum.", "The remaining notes are on the crystal's structure and ground state.", "The crystal's structure is within 0.1 Å of space group Pmn2_1.", "The crystal lies 6 meV per atom above another structure of this formula, one built by analogy with a form of CaNdMn₂O₆, in space group P2_1."]}, "run_times": {"this_calculation": ["r²SCAN single point with force-theorem magnetic anisotropy, stopped by an error, 3 runs (20 atoms, 80 k-points, spin-polarised): 2.0 to 3.1 min each on 16 vCPUs (AMD EPYC), summing to 7.5 min."]}}